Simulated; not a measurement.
{"formula": "Ag4In3Sn2", "space_group": "C2/m", "property": "relaxed structure and formation energy", "method": {"name": "r²SCAN", "program": "dft", "known_error": "On alloys and other crystals with few anions or none in our tests, it missed measured formation enthalpies by 0.05 eV per atom and volumes by 1.5% on average. Its competing phases and elements may have used any of our builds. Put on one zero, their energies agreed within 0.13 meV per atom in nine of ten, but about one magnetic run in fifty ended in another state."}, "notes": ["A learned potential took the relaxation's first steps, and DFT finished it. No distortion of lower symmetry was looked for, except any that an order of spins or orbitals brings, so the crystal may be unstable against one.", "The values with spin–orbit coupling rest on a further run, with no atom moved. All the others leave it out.", "The hull is built from a list of measured and predicted phases of these elements, in the same method. Most of those were relaxed by a learned potential and then loosely by DFT, which in a few left the potential's cell as it was.", "In our tests the cohesive energies of 22 transition metals missed by 0.4 eV per atom on average, and a compound carries its elements' errors in proportion.", "The states at the Fermi level are averaged over about 0.1 eV.", "A label such as Ag1 counts that element's sites, in the structure's order.", "The formation energy is relative to fcc Ag, tetragonal In and grey Sn.", "Our list of phases has no other structure of this formula, so none was compared.", "r²SCAN puts grey tin, the reference for Sn, about 0.1 eV per atom too far below white tin, the metal (against the real difference in Mehl et al., arXiv:2010.07168). So a metal's formation energy can be about 0.1 eV too high for each Sn atom, as our fit to measured intermetallics also finds, with a wide scatter. That changes its energy above the hull only where elemental Sn is a competing phase."], "structure": {"cell": {"a": 9.882, "b": 4.558, "c": 9.65, "beta": 106.77}, "sites": [["Ag", "4i", 0.1086, 0, 0.6271], ["Ag", "4i", 0.353, 0, 0.8655], ["In", "2a", 0, 0, 0], ["In", "4i", 0.3757, 0, 0.5678], ["Sn", "4i", 0.3452, 0, 0.1752]], "relaxed_in": "r²SCAN", "before_relaxation": {"source": "a calculated one from the Alexandria database", "space_group": "C2/m", "cell": {"a": 9.985, "b": 4.586, "c": 9.766, "beta": 106.23}, "sites": [["Ag", "4i", 0.1042, 0, 0.6292], ["Ag", "4i", 0.3519, 0, 0.862], ["In", "2a", 0, 0, 0], ["In", "4i", 0.3742, 0, 0.5688], ["Sn", "4i", 0.3444, 0, 0.1704]]}}, "values": {"formation_energy_eV_per_atom": 0.066, "energy_above_hull_meV_per_atom": 112, "cohesive_energy_eV_per_atom": 2.73, "band_gap_eV": 0.0, "states_at_fermi_level_per_eV_per_atom": 0.35, "unenhanced_sommerfeld_coefficient_mJ_per_K2_per_mol_of_atoms": 0.83, "density_g_per_cm3": 8.09, "volume_Å3_per_atom": 23.12, "magnetic_order": "none", "formation_energy_with_spin_orbit_eV_per_atom": 0.067, "band_gap_with_spin_orbit_eV": 0.0, "states_at_fermi_level_with_spin_orbit_per_eV_per_atom": 0.36, "dimensions_of_bonding": 3, "is_polar": false, "nearest_neighbours_Å": {"Ag–Ag": 2.75, "Ag–In": 2.81, "Ag–Sn": 2.92}, "neighbours": {"Ag1": "2 Ag at 2.75 and 2.81 Å, 5 In (1 at 2.86, 2 at 2.99 and 2 at 3.17 Å) and 2 Sn at 2.92 Å", "Ag2": "3 In (2 at 2.81 and 1 at 2.95 Å), 2 Ag at 2.81 and 3.29 Å and 4 Sn (2 at 2.96, 1 at 3.01 and 1 at 3.12 Å)", "In1": "4 Ag at 2.81 Å and 6 Sn (2 at 3.34 and 4 at 3.45 Å)", "In2": "6 Ag at 2.86 to 3.17 Å, 3 In (1 at 3.10 and 2 at 3.35 Å) and 1 Sn at 3.13 Å", "Sn": "6 Ag at 2.92 to 3.12 Å and 4 In (1 at 3.13, 1 at 3.34 and 2 at 3.45 Å)"}, "lowest_mixture_of_other_formulas": [{"formula": "Ag3In", "space_group": "Pmmn", "share_of_atoms": 0.444, "formation_energy_eV_per_atom": -0.054, "structure_is_by_analogy": true}, {"formula": "AgIn2", "space_group": "Fm-3m", "share_of_atoms": 0.333, "formation_energy_eV_per_atom": -0.066, "structure_is_by_analogy": true}, {"formula": "Sn", "share_of_atoms": 0.222}], "energy_above_that_mixture_meV_per_atom": 112}, "notes_on_the_results": {"notes": ["The AgIn₂ in the mixture lies 19 meV per atom below a measured form, which is in space group I4/mcm (COD 1509415).", "No lower state came from starting with parallel or opposed spins."]}, "run_times": {"relaxation_and_ground_state": ["The learned potential PET-MAD, first guess at the structure, which DFT may not use (9 atoms): 13 s on 4 vCPUs (AMD EPYC).", "r²SCAN single point, 3 runs (9 atoms): from 10 s (50 k-points, spin-polarised) to 23 s (192 k-points, light settings) on 4 vCPUs, summing to 44 s.", "r²SCAN single point, 9 runs: from 5 s (9 atoms, 180 k-points, spin-polarised, light settings) to 22 s (18 atoms, 90 k-points, spin-polarised, light settings) on 16 vCPUs, summing to 1.8 min.", "r²SCAN relaxation, 2 runs (9 atoms): 19 s (192 k-points, 5 steps) and 31 s (480 k-points, 4 steps) on 16 vCPUs.", "r²SCAN single point with band energies (9 atoms, 240 k-points, bands at 314 k-points): 32 s on 16 vCPUs (Intel Xeon).", "r²SCAN single point with density of states (9 atoms, 98 k-points, 784-point k-mesh for the density of states): 9 s on 16 vCPUs (AMD EPYC).", "r²SCAN+SOC single point with density of states (9 atoms, 98 k-points, 784-point k-mesh for the density of states): 31 s on 16 vCPUs (AMD EPYC).", "Together these used 65 vCPU-minutes."]}}